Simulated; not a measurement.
{"formula": "Ba4P2O", "space_group": "I4/mmm", "property": "Bader charges", "method": {"name": "r²SCAN+rVV10, with Bader's analysis of the density", "program": "our DFT code", "known_error": "In our tests on over 100 crystals, our DFT code's and VASP's mean charges of an element differed by 0.01 e in the median, and by about 0.3 e at most, in perchlorates, where our DFT code's match a calculation with all the electrons."}, "notes": ["A Bader charge is not an oxidation state: in a salt it's usually smaller, and in an alloy it also counts how the atoms share the space.", "Our own script averages the atoms' charges, and gives any maximum of the density on a bond between two like atoms of a non-metal or metalloid to those atoms."], "caution": "The crystal's structure or ground state is in some doubt; see the notes after the results.", "values": {"mean_charges_e": {"Ba": 1.34, "P": -1.95, "O": -1.47}, "mean_basin_volumes_Å3": {"Ba": 28.3, "P": 45.4, "O": 15.2}}, "structure": {"cell": {"a": 5.099, "c": 16.866}, "sites": [["Ba", "4c", 0, 0.5, 0], ["Ba", "4e", 0, 0, 0.1768], ["P", "4e", 0, 0, 0.3647], ["O", "2a", 0, 0, 0]], "relaxed_in": "r²SCAN+rVV10", "starting_structure": "a calculated one from the Alexandria database"}, "ground_state": {"method": "r²SCAN+rVV10", "program": "our DFT code", "energy_above_hull_meV_per_atom": 12, "magnetic_order": "none"}, "notes_on_the_results": {"notes": ["The remaining notes are on the crystal's structure and ground state.", "The crystal lies 12 meV per atom above another structure of this formula, one from the Materials Project in space group Cmce.", "At its size, the gap in r²SCAN+rVV10 is typically 20 to 40% too narrow, by our tests, and can be under half the real one."]}, "run_times": {"this_property": ["Our DFT code, r²SCAN+rVV10 single point with Bader charges (7 atoms, 200 k-points): 13 s on 4 vCPUs (AMD EPYC)."]}}